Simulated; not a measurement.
{"formula": "Cs2AgAlCl6", "space_group": "P-3m1", "property": "band gap", "method": {"name": "HSE06, without phonons or spin–orbit coupling, but for the values that name the coupling", "program": "dft"}, "caution": "The crystal's structure or ground state is in some doubt; see the notes after the results.", "values": {"band_gap_eV": 4.92, "gap_type": "direct", "valence_top_at": "Γ", "conduction_bottom_at": "Γ", "least_direct_gap_eV": 4.92, "band_gap_with_spin_orbit_eV": 4.89}, "structure": {"cell": {"a": 7.08, "c": 6.44}, "sites": [["Cs", "2d", "1/3", "2/3", 0.2431], ["Ag", "1a", 0, 0, 0], ["Al", "1b", 0, 0, 0.5], ["Cl", "6i", 0.1578, 0.8422, 0.7073]], "relaxed_in": "r²SCAN+rVV10", "starting_structure": "a calculated one from the Alexandria database"}, "ground_state": {"method": "r²SCAN+rVV10", "program": "dft", "energy_above_hull_meV_per_atom": 20, "band_gap_eV": 4.02, "magnetic_order": "none"}, "notes_on_the_results": {"notes": ["The gap with spin–orbit coupling is HSE06's, less the 0.03 eV that the coupling takes from the gap in r²SCAN on this structure.", "The remaining notes are on the crystal's structure and ground state.", "Another structure of this formula, one from the Materials Project in space group Fm-3m, lies 16 meV per atom below the crystal."], "on_the_method": {"known_error": "In our tests on ten ionic halides to which it gave 4 to 6 eV, HSE06 was 1.1 to 2.6 eV narrower than the measured band gap."}}, "run_times": {"this_property": ["HSE06 single point with band energies (10 atoms, 3×3×3 k-mesh, bands at 4 k-points): 11 s on 16 vCPUs (Intel Xeon).", "r²SCAN single point, 2 runs (10 atoms): 10 s (48 k-points) and 15 s (162 k-points) on 4 vCPUs (Intel Xeon).", "r²SCAN single point with band energies, 2 runs (10 atoms, 48 k-points): 12 s (bands at 8 k-points) and 26 s (bands at 39 k-points) on 4 vCPUs (Intel Xeon).", "r²SCAN+SOC single point with band energies (10 atoms, 48 k-points, with a search for the band edges over many further k-points): 11 s on 16 vCPUs (Intel Xeon).", "Together these used 10 vCPU-minutes.", "Of these, the runs added for a study of the band edges with spin–orbit coupling (methods run: r²SCAN, r²SCAN+SOC) used 7.1 vCPU-minutes.", "A calculation may also rest on runs that weren't added for it."]}}